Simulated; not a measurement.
{"material": "amorphous SiO₂/largely crystalline HfO₂ with an oxide layer of 50% Dy and 50% Sr", "family": "dipole layers between amorphous silica and largely crystalline hafnia", "design": {"dopant": "Dy", "codopant": "Sr", "share": 50}, "added_cations_1e14_per_cm2": {"Dy": 3.63, "Sr": 3.63}, "method": "Learned potentials made this structure. NEP89 quenched the two films, and PET-MAD relaxed them, and then, with every mass set to 25 u, melted the middle of the stack at 5000 K, held it at 3200 K for 4.5 ps, cooled it to 1400 K in 9 ps and then to 100 K, and relaxed it. r²SCAN in our DFT code at 500 eV (PAW, Γ point, dipole correction) then relaxed it for up to 12 steps, towards 0.12 eV/Å. Atoms tagged 0 stayed where the potentials put them, and those tagged 2 moved as one body. The undoped stacks' and crystalline oxides' values were calculated beforehand in our DFT code, with the same PAW files. A threshold shift is the vacuum step of a blank, which is the same stack with a layer of HfO₂, less this stack's. The learned potential is poor for open 4f shells, so it melted Y in place of Dy, and only the DFT relaxation tells the two apart. There Dy is trivalent, with its 4f electrons held in the core, so their levels are left out of the gap.", "check_against_measurements": "This method missed its check: for six elements, differences between mean shifts were 0.32 V off, where 0.25 was allowed and predicting no change gives 0.44. That supports a large change's direction, and not its size. The other quantities are unchecked. Measured with Dy alone, in other stacks: about −0.25 V from a 1 nm cap, of which an unknown share reached the interface (Van Elshocht et al., Journal of Vacuum Science and Technology B 27, 209, 2009). Measured with Sr alone, in other stacks: the most negative of five caps of unknown dose (Kirsch et al., Applied Physics Letters, 2008), whose shifts were 0.25 to 0.6 V in size (Sivasubramani et al., VLSI Symposium 2007).", "limits": "There is no silicon channel, gate metal or fixed charge, and the layer was put at the interface by hand. The potentials have no explicit long-range electrostatics. PET-MAD's energies favour large dipoles more than r²SCAN's do, so it probably exaggerates differences between layers. The slab's free faces can set its gap. The melt's height is fixed by an assumed volume for each oxide, which the added thickness mostly repeats.", "note": "This is one small glass. Its step scatters from glass to glass by 0.6 to 1.2 V, depending on the layer, so only the mean of many is a prediction. A state's shares are as our DFT code divides it among the atoms, and another division would give other shares.", "caution": "Some of these results are doubtful; see the notes after them.", "zero_of_the_shifts": "The blank only adds HfO₂ to HfO₂, which should shift nothing, yet its vacuum step lies 0.26 ± 0.05 V from that of the stack with no layer, for an unknown cause. So the zero of these shifts is unsure by about that much, and those from the blank were mostly more negative than the measured ones.", "threshold_shift_of_all_cells_V": {"mean": -0.905, "standard_error": 0.085, "cells": 127, "mean_from_the_stack_with_no_layer": -0.65}, "r2SCAN": {"vacuum_step_hafnia_less_silica_eV": -1.032, "slab_gap_eV": 4.162, "highest_filled_state_shares": {"O": 0.95, "Si": 0.0, "Hf": 0.04, "Dy": 0.01, "Sr": 0.0}, "lowest_empty_state_shares": {"O": 0.4, "Si": 0.0, "Hf": 0.59, "Dy": 0.0, "Sr": 0.0}, "threshold_shift_V": -0.357, "largest_force_left_eV_per_angstrom": 0.114, "dopants": {"Dy": {"effective_coordination_number": 5.38, "oxygen_bond_angstrom": 2.301, "share_of_its_oxygens_on_Si": 0.25, "share_of_its_oxygens_on_Hf": 0.85}, "Sr": {"effective_coordination_number": 5.49, "oxygen_bond_angstrom": 2.548, "share_of_its_oxygens_on_Si": 0.67, "share_of_its_oxygens_on_Hf": 0.39}}, "Si_O_Si_bridges": 41, "oxygens_on_one_Si": 14, "O_O_bonds": 0}, "structure_from_the_learned_potentials": {"cell_angstrom": [10.5, 10.5, 29.0], "elements": "O O O Si O O Si Si O O O O O O Si O O Si Si O O O Si O O Si Si Si Si O O O Si Si O O O O O O O O O Si O Si O O O O O O Si Si Si O Si O Si O Si O O Si O Si Si O O O O O O O Hf O O O Hf O O O Hf O O O O Hf Hf Hf O Hf Hf Hf O Hf Hf O Hf O Hf Hf O O O Hf Hf O O O O O Hf O O O Hf O O O Hf Hf O Hf O Hf Hf O O O O O O O O O Hf O O O O O O O O Dy O O Sr O Dy Sr Sr O O Dy O Dy O O O Sr", "tags": "001010111011001110000110000011110101011110001100110011000111111100001100212122211211121222112121112111212212211112122212222121111112221122221212111111111111111111", "positions_angstrom": [[1.993, 1.491, 8.746], [4.124, 2.274, 7.35], [3.932, 1.912, 14.897], [9.264, 4.665, 5.825], [1.11, 8.016, 10.093], [5.684, 2.677, 5.318], [6.157, 9.537, 8.523], [3.924, 4.802, 10.675], [5.977, 10.239, 9.95], [8.797, 4.752, 7.38], [8.908, 9.19, 10.325], [0.638, 5.611, 9.277], [2.145, 7.383, 7.81], [10.11, 0.345, 8.502], [6.312, 6.504, 9.498], [7.649, 6.778, 15.401], [3.488, 3.546, 9.603], [0.971, 0.713, 7.739], [4.201, 2.12, 5.744], [4.209, 0.537, 5.382], [8.827, 8.846, 5.835], [4.405, 3.98, 11.928], [9.866, 10.49, 10.099], [0.707, 1.694, 6.456], [6.186, 9.282, 5.814], [2.077, 8.446, 6.577], [9.853, 7.606, 6.145], [4.667, 9.713, 6.202], [8.925, 2.78, 16.692], [8.831, 7.801, 12.637], [8.439, 3.328, 9.77], [6.884, 5.133, 8.811], [0.854, 7.152, 8.774], [8.375, 2.487, 11.162], [7.365, 2.613, 7.449], [4.892, 5.961, 10.063], [4.688, 10.034, 7.791], [0.886, 8.22, 12.696], [0.775, 10.313, 10.895], [2.973, 9.442, 11.779], [6.086, 3.79, 15.579], [10.065, 7.369, 7.771], [2.804, 2.816, 5.171], [7.881, 3.848, 8.367], [7.03, 9.556, 12.141], [6.143, 0.29, 11.465], [1.689, 9.894, 7.182], [1.978, 3.761, 7.448], [0.94, 3.615, 11.288], [7.216, 7.142, 10.724], [3.549, 8.567, 5.902], [7.71, 10.076, 7.838], [1.553, 8.938, 11.365], [1.05, 5.123, 10.764], [2.926, 2.761, 8.317], [8.186, 3.61, 5.152], [1.425, 3.113, 6.062], [6.148, 7.881, 8.569], [10.255, 7.076, 12.865], [6.926, 1.742, 11.336], [7.96, 8.411, 11.418], [8.639, 3.3, 12.509], [4.915, 0.709, 12.378], [4.425, 9.172, 16.935], [9.304, 6.249, 5.409], [7.235, 2.443, 5.827], [7.643, 9.903, 6.228], [7.726, 0.898, 5.536], [9.355, 1.254, 10.909], [2.566, 5.651, 10.989], [0.268, 4.088, 5.492], [0.856, 7.983, 5.593], [8.32, 4.822, 23.795], [9.566, 8.211, 20.135], [1.775, 3.069, 23.419], [1.739, 0.332, 15.983], [8.317, 1.322, 23.791], [0.304, 10.07, 22.034], [9.69, 8.319, 22.32], [4.283, 1.222, 20.28], [7.648, 9.505, 18.212], [0.302, 3.071, 22.032], [6.918, 5.339, 16.46], [6.88, 4.989, 19.736], [9.789, 5.113, 20.193], [3.027, 10.077, 21.836], [4.292, 8.576, 20.205], [1.776, 10.07, 23.421], [1.776, 6.568, 23.415], [7.027, 6.569, 23.423], [5.165, 5.64, 17.402], [3.565, 2.99, 19.436], [4.442, 8.322, 22.318], [2.895, 10.17, 19.771], [3.07, 8.322, 23.787], [9.004, 10.139, 19.504], [9.749, 6.409, 16.186], [5.599, 2.794, 18.666], [7.023, 3.069, 23.42], [9.706, 1.472, 20.235], [7.222, 2.899, 19.781], [0.335, 2.588, 18.941], [0.627, 1.321, 23.848], [1.661, 4.294, 15.305], [3.07, 4.819, 23.786], [9.69, 1.32, 22.32], [1.05, 9.341, 17.038], [5.879, 8.323, 23.848], [5.552, 3.069, 22.03], [6.669, 7.738, 19.92], [0.779, 6.269, 17.449], [1.677, 4.08, 19.177], [5.99, 9.579, 19.377], [3.029, 6.571, 21.832], [3.123, 6.502, 18.743], [5.554, 6.571, 22.033], [4.437, 1.319, 22.32], [0.629, 4.822, 23.845], [8.41, 6.195, 17.755], [8.278, 10.07, 21.837], [7.025, 10.07, 23.42], [9.688, 4.82, 22.32], [8.32, 8.32, 23.793], [2.078, 2.298, 15.525], [0.629, 8.317, 23.846], [5.028, 6.45, 19.241], [8.281, 6.435, 19.733], [3.329, 3.047, 17.342], [3.055, 8.541, 16.355], [1.276, 2.112, 13.709], [7.113, 0.819, 19.828], [8.277, 6.57, 21.837], [0.304, 6.569, 22.026], [5.878, 4.82, 23.845], [10.246, 0.009, 18.048], [8.625, 3.035, 18.337], [4.441, 4.82, 22.316], [5.876, 1.319, 23.846], [3.023, 3.065, 21.833], [3.069, 1.321, 23.796], [4.317, 4.719, 20.212], [8.274, 3.073, 21.836], [1.668, 8.859, 18.96], [5.556, 10.071, 22.027], [4.246, 10.345, 18.144], [0.118, 3.914, 13.412], [1.927, 1.44, 19.302], [10.072, 8.386, 16.082], [3.483, 10.008, 14.094], [0.068, 2.507, 16.9], [2.782, 5.245, 16.966], [7.733, 9.325, 15.84], [2.552, 1.722, 11.563], [7.906, 1.661, 16.153], [5.393, 8.197, 17.783], [5.366, 2.001, 16.577], [8.856, 4.259, 15.952], [1.231, 6.441, 19.675], [0.009, 5.865, 11.806], [10.312, 6.208, 14.22], [5.294, 10.004, 15.828], [5.871, 2.958, 13.331]]}, "structure_after_r2SCAN": {"cell_angstrom": [10.5, 10.5, 29.0], "elements": "O O O Si O O Si Si O O O O O O Si O O Si Si O O O Si O O Si Si Si Si O O O Si Si O O O O O O O O O Si O Si O O O O O O Si Si Si O Si O Si O Si O O Si O Si Si O O O O O O O Hf O O O Hf O O O Hf O O O O Hf Hf Hf O Hf Hf Hf O Hf Hf O Hf O Hf Hf O O O Hf Hf O O O O O Hf O O O Hf O O O Hf Hf O Hf O Hf Hf O O O O O O O O O Hf O O O O O O O O Dy O O Sr O Dy Sr Sr O O Dy O Dy O O O Sr", "tags": "001010111011001110000110000011110101011110001100110011000111111100001100212122211211121222112121112111212212211112122212222121111112221122221212111111111111111111", "positions_angstrom": [[1.993, 1.491, 8.746], [4.124, 2.274, 7.35], [3.865, 1.722, 14.767], [9.264, 4.665, 5.825], [1.084, 8.031, 10.068], [5.684, 2.677, 5.318], [6.16, 9.498, 8.503], [3.9, 4.798, 10.686], [5.975, 10.138, 9.947], [8.797, 4.752, 7.38], [8.932, 9.18, 10.322], [0.703, 5.585, 9.214], [2.145, 7.383, 7.81], [10.11, 0.345, 8.502], [6.314, 6.496, 9.512], [7.763, 6.34, 15.263], [3.489, 3.557, 9.595], [0.971, 0.713, 7.739], [4.201, 2.12, 5.744], [4.209, 0.537, 5.382], [8.827, 8.846, 5.835], [4.356, 3.956, 11.937], [9.894, 10.477, 10.104], [0.707, 1.694, 6.456], [6.186, 9.282, 5.814], [2.077, 8.446, 6.577], [9.853, 7.606, 6.145], [4.667, 9.713, 6.202], [9.152, 2.53, 16.608], [8.873, 7.802, 12.651], [8.494, 3.316, 9.735], [6.887, 5.118, 8.836], [0.854, 7.152, 8.774], [8.376, 2.457, 11.107], [7.365, 2.613, 7.449], [4.9, 5.95, 10.098], [4.688, 10.034, 7.791], [0.944, 8.158, 12.659], [0.798, 10.302, 10.907], [3.024, 9.394, 11.685], [6.256, 3.403, 15.534], [10.065, 7.369, 7.771], [2.804, 2.816, 5.171], [7.881, 3.848, 8.367], [7.074, 9.558, 12.141], [6.169, 0.25, 11.424], [1.689, 9.894, 7.182], [1.978, 3.761, 7.448], [0.919, 3.615, 11.303], [7.221, 7.151, 10.728], [3.549, 8.567, 5.902], [7.71, 10.076, 7.838], [1.58, 8.918, 11.336], [1.026, 5.11, 10.733], [2.926, 2.761, 8.317], [8.186, 3.61, 5.152], [1.425, 3.113, 6.062], [6.154, 7.841, 8.538], [10.292, 7.02, 12.78], [6.927, 1.699, 11.197], [7.997, 8.402, 11.424], [8.565, 3.26, 12.468], [4.956, 0.686, 12.342], [4.544, 8.964, 16.776], [9.304, 6.249, 5.409], [7.235, 2.443, 5.827], [7.643, 9.903, 6.228], [7.726, 0.898, 5.536], [9.389, 1.244, 10.913], [2.542, 5.645, 10.999], [0.268, 4.088, 5.492], [0.856, 7.983, 5.593], [8.442, 4.55, 23.591], [9.71, 7.916, 19.934], [1.898, 2.797, 23.215], [1.754, 0.054, 15.844], [8.44, 1.051, 23.587], [0.427, 9.799, 21.83], [9.813, 8.048, 22.116], [4.426, 0.949, 20.083], [7.664, 9.317, 18.061], [0.425, 2.8, 21.828], [7.046, 4.983, 16.408], [7.0, 4.747, 19.61], [9.957, 4.665, 19.96], [3.15, 9.805, 21.632], [4.396, 8.344, 20.035], [1.899, 9.798, 23.217], [1.899, 6.297, 23.211], [7.15, 6.298, 23.219], [5.274, 5.391, 17.262], [3.652, 2.781, 19.277], [4.565, 8.05, 22.113], [2.909, 10.067, 19.582], [3.193, 8.05, 23.583], [9.109, 9.875, 19.278], [9.821, 6.175, 15.993], [5.65, 2.565, 18.502], [7.146, 2.798, 23.216], [9.832, 1.194, 20.015], [7.242, 2.655, 19.634], [0.326, 2.751, 19.076], [0.75, 1.049, 23.643], [1.622, 4.089, 15.286], [3.193, 4.548, 23.581], [9.813, 1.048, 22.116], [1.142, 8.954, 16.803], [6.002, 8.052, 23.644], [5.675, 2.797, 21.825], [6.805, 7.514, 19.727], [0.89, 6.28, 17.282], [1.894, 4.048, 18.942], [6.04, 9.407, 19.258], [3.152, 6.3, 21.627], [3.231, 6.376, 18.568], [5.677, 6.3, 21.829], [4.56, 1.048, 22.116], [0.752, 4.551, 23.641], [8.569, 5.881, 17.62], [8.401, 9.799, 21.632], [7.148, 9.798, 23.215], [9.811, 4.549, 22.116], [8.443, 8.048, 23.589], [2.028, 2.066, 15.484], [0.752, 8.046, 23.642], [5.103, 6.282, 19.064], [8.348, 6.204, 19.557], [3.392, 2.781, 17.197], [3.2, 8.334, 16.143], [1.172, 1.959, 13.688], [7.209, 0.606, 19.697], [8.4, 6.298, 21.633], [0.427, 6.298, 21.822], [6.001, 4.548, 23.64], [10.23, -0.498, 17.731], [8.63, 2.875, 18.175], [4.564, 4.548, 22.111], [5.999, 1.048, 23.642], [3.146, 2.794, 21.628], [3.192, 1.05, 23.591], [4.429, 4.501, 20.026], [8.397, 2.802, 21.631], [1.763, 8.68, 18.795], [5.679, 9.8, 21.823], [4.286, 10.143, 17.967], [0.039, 3.765, 13.429], [1.961, 1.389, 19.323], [10.139, 8.125, 15.746], [3.597, 9.821, 13.982], [0.256, 2.329, 17.058], [2.827, 5.008, 16.891], [8.044, 9.42, 15.717], [2.58, 1.726, 11.621], [8.306, 1.34, 15.981], [5.463, 7.984, 17.65], [5.279, 1.708, 16.447], [9.115, 3.953, 15.758], [1.348, 6.383, 19.482], [-0.094, 5.923, 11.602], [10.436, 6.03, 14.045], [5.424, 9.859, 15.72], [5.928, 2.911, 13.23]]}, "notes_on_the_results": {"known_limit": "Where our DFT code holds a lanthanide's 4f shell in the core, it uses pslibrary's PAW files with an added f projector. That projector was set by agreement with VASP, so a repeat in VASP isn't wholly independent. "}, "run_times": ["melt and quench of 2 cells with the learned potential PET-MAD, 64 runs (162 atoms): 2,756 to 5,917 s each on 4 vCPUs (AMD EPYC, Intel Xeon).", "r²SCAN relaxation in our DFT code, 128 runs (162 atoms): 117 to 657 s each on 16 vCPUs (AMD EPYC, Intel Xeon).", "HSE06 single point in our DFT code, 3 runs (162 atoms): 577 to 1,061 s each on 16 vCPUs (AMD EPYC, Intel Xeon)."]}